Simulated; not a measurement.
{"material": "amorphous SiO₂/largely crystalline HfO₂ with an oxide layer of 75% Tb and 25% Ti", "family": "dipole layers between amorphous silica and largely crystalline hafnia", "design": {"dopant": "Ti", "codopant": "Tb", "share": 75}, "added_cations_1e14_per_cm2": {"Tb": 5.44, "Ti": 1.81}, "method": "Learned potentials made this structure. NEP89 quenched the two films, and PET-MAD relaxed them, and then, with every mass set to 25 u, melted the middle of the stack at 5000 K, held it at 3200 K for 4.5 ps, cooled it to 1400 K in 9 ps and then to 100 K, and relaxed it. r²SCAN in our DFT code at 500 eV (PAW, Γ point, dipole correction) then relaxed it for up to 12 steps, towards 0.12 eV/Å. Atoms tagged 0 stayed where the potentials put them, and those tagged 2 moved as one body. The undoped stacks' and crystalline oxides' values were calculated beforehand in our DFT code, with the same PAW files. A threshold shift is the vacuum step of a blank, which is the same stack with a layer of HfO₂, less this stack's. The learned potential is poor for open 4f shells, so it melted Y in place of Tb, and only the DFT relaxation tells the two apart. There Tb is trivalent, with its 4f electrons held in the core, so their levels are left out of the gap.", "check_against_measurements": "This method missed its check: for six elements, differences between mean shifts were 0.32 V off, where 0.25 was allowed and predicting no change gives 0.44. That supports a large change's direction, and not its size. The other quantities are unchecked. No measured shift was compared for Tb. Measured with Ti alone, in other stacks: about +0.25 V for 1 nm of its oxide (Maeng et al., Applied Physics Letters 96, 082905, 2010).", "limits": "There is no silicon channel, gate metal or fixed charge, and the layer was put at the interface by hand. The potentials have no explicit long-range electrostatics. PET-MAD's energies favour large dipoles more than r²SCAN's do, so it probably exaggerates differences between layers. The slab's free faces can set its gap. The melt's height is fixed by an assumed volume for each oxide, which the added thickness mostly repeats.", "note": "This is one small glass. Its step scatters from glass to glass by 0.6 to 1.2 V, depending on the layer, so only the mean of many is a prediction. A state's shares are as our DFT code divides it among the atoms, and another division would give other shares.", "caution": "Some of these results are doubtful; see the notes after them.", "zero_of_the_shifts": "The blank only adds HfO₂ to HfO₂, which should shift nothing, yet its vacuum step lies 0.26 ± 0.05 V from that of the stack with no layer, for an unknown cause. So the zero of these shifts is unsure by about that much, and those from the blank were mostly more negative than the measured ones. This layer's mean shift is negative from the blank and positive from the stack with no layer, so the calculation doesn't show which way it moves a threshold.", "threshold_shift_of_all_cells_V": {"mean": -0.257, "standard_error": 0.068, "cells": 128, "mean_from_the_stack_with_no_layer": 0.008}, "r2SCAN": {"vacuum_step_hafnia_less_silica_eV": -0.856, "slab_gap_eV": 3.697, "highest_filled_state_shares": {"Si": 0.0, "O": 0.94, "Hf": 0.01, "Tb": 0.04, "Ti": 0.01}, "lowest_empty_state_shares": {"Si": 0.01, "O": 0.23, "Hf": 0.0, "Tb": 0.02, "Ti": 0.74}, "threshold_shift_V": -0.672, "largest_force_left_eV_per_angstrom": 0.067, "dopants": {"Tb": {"effective_coordination_number": 5.26, "oxygen_bond_angstrom": 2.29, "share_of_its_oxygens_on_Si": 0.43, "share_of_its_oxygens_on_Hf": 0.43}, "Ti": {"effective_coordination_number": 4.06, "oxygen_bond_angstrom": 1.838, "share_of_its_oxygens_on_Si": 0.62, "share_of_its_oxygens_on_Hf": 0.0}}, "Si_O_Si_bridges": 42, "oxygens_on_one_Si": 12, "O_O_bonds": 0}, "structure_from_the_learned_potentials": {"cell_angstrom": [10.5, 10.5, 29.0], "elements": "Si O O O O O O O O O Si O Si O O Si Si Si O O O O Si O O O O O Si O O Si O O O Si Si O O O O O O O O Si O Si O O Si Si Si O Si Si Si Si O O Si O O Si O O O Si O O Si O O O Hf Hf Hf O O Hf Hf O O O O Hf O O O Hf O O Hf O O O Hf O O Hf Hf Hf O Hf O O O O Hf O Hf O O O Hf Hf O O O O Hf O Hf O Hf O O O O Hf O O O O O O O Hf O O O O Hf Hf O O O O O Tb O O Ti O O Tb Tb O Tb O Tb Ti O O Tb", "tags": "101111111000101100001001001001001111110001001000101111111000110011000111211211111111222211121212121221211221222221112122212122121222112111211222111111111111111111111", "positions_angstrom": [[10.134, 5.217, 15.012], [1.604, 3.578, 8.5], [8.981, 1.73, 9.411], [3.399, 1.717, 9.383], [4.723, 6.09, 16.348], [7.902, 9.866, 9.849], [6.481, 0.467, 18.23], [6.124, 4.925, 10.281], [5.238, 0.088, 10.493], [5.848, 6.997, 8.863], [1.526, 3.075, 6.967], [8.261, 9.441, 5.236], [8.543, 2.256, 10.89], [1.726, 1.472, 6.902], [1.759, 8.381, 12.599], [0.917, 7.483, 11.496], [8.939, 3.014, 5.882], [4.393, 4.19, 6.909], [9.164, 0.213, 7.359], [5.529, 4.785, 5.851], [3.17, 4.011, 10.66], [5.599, 0.946, 6.065], [9.341, 0.075, 5.741], [6.659, 10.304, 15.023], [7.541, 5.536, 7.42], [2.897, 3.779, 6.304], [8.003, 8.015, 13.943], [0.413, 10.182, 5.48], [8.28, 0.438, 8.68], [1.195, 4.041, 18.208], [4.138, 5.215, 8.142], [7.196, 8.347, 5.868], [1.187, 2.43, 10.681], [6.792, 9.397, 12.115], [0.445, 10.456, 10.17], [0.584, 1.109, 11.321], [1.423, 9.398, 9.379], [7.882, 5.983, 12.218], [1.435, 9.415, 7.72], [3.192, 10.084, 5.831], [8.231, 4.339, 5.179], [9.67, 1.646, 11.932], [5.116, 2.912, 7.605], [6.744, 0.899, 8.394], [8.241, 6.397, 9.676], [7.1, 5.345, 5.861], [7.702, 2.66, 6.906], [7.386, 6.855, 8.364], [2.872, 9.754, 10.024], [7.171, 6.848, 5.18], [2.392, 2.939, 9.775], [4.95, 5.804, 9.491], [8.853, 7.06, 12.964], [8.434, 3.861, 10.862], [4.04, 0.226, 9.474], [4.237, 7.536, 15.663], [6.778, 10.451, 10.936], [1.708, 10.411, 6.463], [7.702, 8.119, 7.398], [9.097, 1.572, 5.09], [7.657, 5.291, 10.758], [3.44, 5.034, 13.1], [4.488, 10.1, 8.06], [6.295, 1.896, 7.203], [1.054, 7.942, 9.932], [1.547, 0.779, 12.598], [5.653, 8.899, 5.886], [4.717, 10.113, 6.451], [10.487, 3.394, 6.393], [1.497, 5.97, 11.561], [3.022, 5.352, 11.594], [3.954, 6.348, 10.65], [4.67, 5.888, 23.909], [3.967, 4.09, 18.139], [5.029, 5.887, 18.43], [6.109, 9.391, 22.383], [10.321, 2.34, 18.458], [1.014, 7.627, 18.399], [9.143, 0.578, 18.288], [7.723, 0.594, 19.779], [2.496, 7.602, 19.816], [9.149, 4.096, 18.103], [6.399, 2.404, 20.12], [8.898, 6.103, 19.545], [2.228, 5.89, 23.858], [0.858, 2.39, 22.378], [9.92, 9.389, 23.909], [4.994, 0.64, 22.092], [3.647, 5.802, 20.001], [5.169, 2.393, 18.388], [6.344, 9.386, 20.26], [10.243, 7.64, 22.095], [5.041, 9.341, 18.432], [4.995, 7.639, 22.096], [1.114, 2.363, 20.194], [10.244, 4.14, 22.093], [10.454, 9.458, 18.618], [2.228, 2.39, 23.851], [4.546, 8.997, 16.424], [8.774, 4.138, 23.486], [6.111, 2.389, 22.388], [7.803, 4.193, 19.763], [9.92, 5.889, 23.909], [7.568, 7.633, 19.833], [3.871, 7.578, 18.369], [4.994, 4.138, 22.095], [2.27, 0.637, 21.896], [2.655, 7.227, 15.386], [0.859, 5.89, 22.383], [2.228, 9.393, 23.856], [3.522, 4.137, 23.484], [7.479, 2.392, 23.865], [7.522, 4.135, 21.902], [8.896, 2.412, 19.937], [2.565, 4.071, 19.758], [0.052, 5.741, 18.379], [7.522, 0.645, 21.902], [3.637, 9.458, 19.913], [7.521, 7.639, 21.901], [4.669, 9.389, 23.907], [3.522, 0.638, 23.481], [3.684, 2.351, 19.957], [6.108, 5.888, 22.385], [6.385, 5.856, 20.234], [3.523, 7.638, 23.485], [7.479, 9.393, 23.856], [10.098, 6.498, 13.947], [2.272, 4.141, 21.897], [1.175, 9.414, 20.285], [8.773, 7.639, 23.485], [9.922, 2.388, 23.906], [10.243, 0.639, 22.091], [6.405, 7.656, 18.236], [6.545, 4.239, 18.189], [4.669, 2.387, 23.91], [5.788, 2.363, 16.409], [8.877, 9.189, 19.85], [2.552, 0.68, 19.732], [7.479, 5.89, 23.858], [10.203, 10.309, 14.736], [9.594, 2.11, 16.327], [2.271, 7.639, 21.901], [0.859, 9.39, 22.381], [8.774, 0.639, 23.486], [0.828, 4.155, 14.718], [3.962, 0.712, 17.983], [8.649, 4.636, 14.964], [9.836, 7.704, 11.833], [2.925, 2.385, 15.234], [4.417, 0.704, 15.562], [1.13, 5.805, 20.202], [0.033, 6.057, 16.368], [6.351, 8.994, 13.823], [9.742, 8.807, 16.877], [4.442, 10.251, 13.428], [3.019, 4.609, 15.122], [0.668, 8.304, 15.227], [2.284, 10.101, 14.898], [8.611, 0.004, 16.075], [5.111, 7.721, 14.285], [0.878, 1.696, 14.757], [2.72, 9.887, 13.186], [1.158, 0.633, 18.217], [7.184, 1.493, 11.324], [7.746, 3.471, 16.407]]}, "structure_after_r2SCAN": {"cell_angstrom": [10.5, 10.5, 29.0], "elements": "Si O O O O O O O O O Si O Si O O Si Si Si O O O O Si O O O O O Si O O Si O O O Si Si O O O O O O O O Si O Si O O Si Si Si O Si Si Si Si O O Si O O Si O O O Si O O Si O O O Hf Hf Hf O O Hf Hf O O O O Hf O O O Hf O O Hf O O O Hf O O Hf Hf Hf O Hf O O O O Hf O Hf O O O Hf Hf O O O O Hf O Hf O Hf O O O O Hf O O O O O O O Hf O O O O Hf Hf O O O O O Tb O O Ti O O Tb Tb O Tb O Tb Ti O O Tb", "tags": "101111111000101100001001001001001111110001001000101111111000110011000111211211111111222211121212121221211221222221112122212122121222112111211222111111111111111111111", "positions_angstrom": [[9.969, 4.669, 14.796], [1.604, 3.578, 8.5], [8.976, 1.687, 9.461], [3.305, 1.58, 9.355], [4.611, 5.473, 16.119], [7.902, 9.801, 9.783], [6.267, -0.22, 18.064], [6.095, 4.816, 10.166], [5.241, 0.06, 10.49], [5.848, 6.997, 8.863], [1.526, 3.075, 6.967], [8.261, 9.441, 5.236], [8.534, 2.138, 10.962], [1.726, 1.472, 6.902], [1.672, 8.045, 12.496], [0.826, 7.222, 11.352], [8.939, 3.014, 5.882], [4.393, 4.19, 6.909], [9.164, 0.213, 7.359], [5.529, 4.785, 5.851], [3.26, 3.888, 10.552], [5.599, 0.946, 6.065], [9.341, 0.075, 5.741], [6.48, 9.85, 14.835], [7.541, 5.536, 7.42], [2.897, 3.779, 6.304], [7.988, 7.805, 13.909], [0.413, 10.182, 5.48], [8.28, 0.438, 8.68], [1.02, 3.313, 17.993], [4.138, 5.215, 8.142], [7.196, 8.347, 5.868], [1.173, 2.39, 10.674], [6.754, 9.07, 11.938], [0.441, 10.402, 10.083], [0.6, 1.026, 11.252], [1.415, 9.308, 9.357], [7.684, 5.852, 12.17], [1.435, 9.415, 7.72], [3.192, 10.084, 5.831], [8.231, 4.339, 5.179], [9.719, 1.546, 11.954], [5.116, 2.912, 7.605], [6.744, 0.899, 8.394], [8.222, 6.304, 9.665], [7.1, 5.345, 5.861], [7.702, 2.66, 6.906], [7.386, 6.855, 8.364], [2.877, 9.596, 10.035], [7.171, 6.848, 5.18], [2.375, 2.856, 9.739], [4.949, 5.781, 9.47], [8.76, 6.8, 12.915], [8.362, 3.739, 10.908], [4.018, 0.132, 9.492], [4.188, 6.943, 15.439], [6.777, 10.282, 10.916], [1.708, 10.411, 6.463], [7.702, 8.119, 7.398], [9.097, 1.572, 5.09], [7.597, 5.168, 10.701], [3.341, 4.782, 13.002], [4.488, 10.1, 8.06], [6.295, 1.896, 7.203], [0.971, 7.848, 9.851], [1.587, 0.547, 12.444], [5.653, 8.899, 5.886], [4.717, 10.113, 6.451], [10.487, 3.394, 6.393], [1.458, 5.734, 11.342], [3.008, 5.19, 11.507], [3.96, 6.264, 10.667], [4.498, 5.151, 23.699], [3.786, 3.416, 17.93], [4.854, 5.201, 18.235], [5.937, 8.654, 22.172], [10.14, 1.616, 18.252], [0.802, 6.895, 18.238], [8.955, -0.137, 18.03], [7.557, -0.136, 19.552], [2.311, 6.899, 19.605], [8.97, 3.372, 17.915], [6.232, 1.704, 19.928], [8.71, 5.378, 19.341], [2.057, 5.153, 23.648], [0.687, 1.654, 22.167], [9.749, 8.653, 23.699], [4.822, -0.096, 21.881], [3.469, 5.107, 19.795], [4.999, 1.721, 18.227], [6.171, 8.651, 20.054], [10.071, 6.904, 21.884], [4.872, 8.648, 18.258], [4.824, 6.902, 21.886], [0.936, 1.633, 19.981], [10.073, 3.404, 21.883], [10.292, 8.751, 18.372], [2.057, 1.654, 23.64], [4.473, 8.372, 16.237], [8.603, 3.402, 23.276], [5.94, 1.653, 22.177], [7.623, 3.472, 19.565], [9.749, 5.153, 23.699], [7.39, 6.902, 19.633], [3.677, 6.886, 18.148], [4.823, 3.402, 21.885], [2.098, -0.099, 21.685], [2.599, 6.695, 15.169], [0.688, 5.154, 22.173], [2.057, 8.657, 23.646], [3.351, 3.401, 23.273], [7.308, 1.656, 23.655], [7.351, 3.399, 21.692], [8.718, 1.673, 19.722], [2.386, 3.371, 19.547], [-0.129, 5.008, 18.189], [7.35, -0.092, 21.692], [3.456, 8.755, 19.716], [7.35, 6.903, 21.691], [4.498, 8.652, 23.696], [3.351, -0.099, 23.271], [3.508, 1.655, 19.764], [5.937, 5.152, 22.175], [6.196, 5.136, 20.031], [3.352, 6.902, 23.274], [7.307, 8.656, 23.646], [9.936, 6.039, 13.823], [2.101, 3.405, 21.686], [0.991, 8.714, 20.062], [8.602, 6.902, 23.275], [9.751, 1.652, 23.696], [10.071, -0.098, 21.881], [6.224, 6.938, 18.04], [6.375, 3.556, 18.0], [4.498, 1.65, 23.699], [5.633, 1.737, 16.266], [8.69, 8.449, 19.563], [2.374, -0.022, 19.516], [7.308, 5.154, 23.648], [10.179, 9.809, 14.402], [9.467, 1.473, 16.107], [2.1, 6.903, 21.69], [0.688, 8.653, 22.171], [8.603, -0.097, 23.275], [0.689, 3.654, 14.428], [3.776, 0.036, 17.789], [8.503, 4.044, 14.714], [9.772, 7.406, 11.781], [2.824, 1.887, 15.065], [4.299, 0.149, 15.434], [0.954, 5.055, 20.0], [-0.127, 5.367, 16.211], [6.183, 8.588, 13.617], [9.761, 8.201, 16.542], [4.408, 9.733, 13.219], [2.885, 4.105, 14.97], [0.695, 7.836, 14.901], [2.241, 9.656, 14.674], [8.549, -0.677, 15.718], [5.099, 7.175, 14.088], [0.758, 1.255, 14.583], [2.668, 9.554, 12.964], [0.988, -0.078, 17.989], [7.242, 1.278, 11.433], [7.605, 2.824, 16.175]]}, "notes_on_the_results": {"known_limit": "Where our DFT code holds a lanthanide's 4f shell in the core, it uses pslibrary's PAW files with an added f projector. That projector was set by agreement with VASP, so a repeat in VASP isn't wholly independent. "}, "run_times": ["melt and quench of 2 cells with the learned potential PET-MAD, 64 runs (165 atoms): 2,053 to 5,616 s each on 4 vCPUs (AMD EPYC, Intel Xeon).", "r²SCAN relaxation in our DFT code, 128 runs (165 atoms): 130 to 933 s each on 16 vCPUs (AMD EPYC, Intel Xeon).", "HSE06 single point in our DFT code, 4 runs (165 atoms): 661 to 766 s each on 16 vCPUs (AMD EPYC)."]}